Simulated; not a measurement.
{"formula": "K2TaCl6", "space_group": "Fm-3m", "property": "magnetic ground state among collinear orders", "method": {"name": "r²SCAN+rVV10", "program": "dft", "known_error": "On insulators without a U in our tests, it told rightly whether a magnet has a net moment or is an antiferromagnet in 124 of 135, missed measured ordered moments by 0.4 μB on average, and gave an order to 9 of 22 that really have none. Its competing phases and elements may have used one too. Put on one zero, their energies agreed within 0.13 meV per atom in nine of ten, but about one magnetic run in fifty ended in another state."}, "notes": ["The moments are spins alone, and a site's is that within a sphere whose radius is about 0.4 of its atom's shortest bond. That holds only a third to three quarters of a 4d or 5d ion's spin.", "The values with spin–orbit coupling rest on a further run, with no atom moved and the spins started along c. All the others leave it out.", "A real form can lie above another if it is made at high pressure or temperature. DFT can also misrank two forms, as r²SCAN puts rutile above anatase, and hcp Co above bcc.", "Without a U, the gap in r²SCAN+rVV10 of a compound with moments on an open d shell can be several times too narrow.", "The magnetic orders were compared without spin–orbit coupling, which is strong on Ta, and can change which is lowest."], "caution": "Some of these results are doubtful; see the notes after them.", "values": {"magnetic_order": "ferromagnetic", "kind_of_order_is_decided_in_this_method": true, "net_moment_μB_per_formula_unit": 1.0, "magnetisation_T": 0.05, "site_moments_μB": {"Ta": 0.55}, "with_spin_orbit": {"sizes_of_spin_moments_μB": {"Ta": 0.53}, "net_spin_moment_μB_per_formula_unit": 0.97}, "without_it_on_the_same_k_points": {"sizes_of_spin_moments_μB": {"Ta": 0.55}, "net_spin_moment_μB_per_formula_unit": 1.0}, "list_of_orders_from_another_structure_or_filling": [{"order": "parallel spins", "energy_meV_per_magnetic_atom": 0}, {"order": "spins opposed in 1/3 of the Ta–Ta pairs at 6.88 Å", "energy_meV_per_magnetic_atom": 3.8}, {"order": "spins opposed in 2/3 of the Ta–Ta pairs at 6.88 Å", "energy_meV_per_magnetic_atom": 6.6}, {"order": "spins opposed in all of the Ta–Ta pairs at 6.88 Å", "energy_meV_per_magnetic_atom": 7.2}]}, "structure": {"cell": {"a": 9.799}, "sites": [["K", "8c", 0.25, 0.25, 0.25], ["Ta", "4a", 0, 0, 0], ["Cl", "24e", 0.2454, 0, 0]], "relaxed_in": "r²SCAN+rVV10", "starting_structure": "a measured one from the Crystallography Open Database"}, "ground_state": {"method": "r²SCAN+rVV10", "program": "dft", "energy_above_hull_meV_per_atom": 7}, "notes_on_the_results": {"notes": ["By their coarse meshes of k-points, the list's energies can be several meV off.", "The runs in the list of orders had another structure, spin state or filling of the orbitals than the ground state, so their energies don't measure the coupling of its spins.", "Its volume ends 6% smaller than in the measured structure from which it began, which is beyond the usual error.", "Another structure of this formula, one built by analogy with a form of K₂NbCl₆, in space group P4/mnc, lies 6 meV per atom below the crystal.", "This is the lowest state found from 12 collinear starts. The list's distances and energies, per Ta, are from rougher runs with fewer k-points, on one structure close to the final one. With the two compared states relaxed and with the full k-points, the best other state lies 2.8 meV per Ta higher.", "Parallel spins gain 76 meV per Ta on leaving the crystal's symmetry, under which the electrons share a degenerate level's orbitals equally. That comes from filling some of those orbitals rather than others, together with the distortion, and mostly from the filling if the atoms hardly move.", "A distortion to a lower symmetry strains the crystal by up to 1.4% and shifts atoms by up to 0.01 Å, which is averaged out in the structure that is given."]}}